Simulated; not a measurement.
{"formula": "Rb2SrHgCl6", "space_group": "P2_1/c", "property": "relaxed structure and formation energy", "method": {"name": "r²SCAN+rVV10", "program": "dft"}, "notes": ["A learned potential took the relaxation's first steps, and DFT finished it. No distortion of lower symmetry was looked for, except any that an order of spins or orbitals brings, so the crystal may be unstable against one.", "The values with spin–orbit coupling rest on a further run, with no atom moved. All the others leave it out.", "The hull is built from a list of measured and predicted phases of these elements, in the same method. Most of those were relaxed by a learned potential and then loosely by DFT, which in a few left the potential's cell as it was.", "A label such as Cl1 counts that element's sites, in the structure's order.", "The formation energy is relative to bcc Rb, fcc Sr (ferromagnetic in r²SCAN+rVV10, unlike the real metal; the moments lower that metal by about 8 meV per Sr atom), solid Hg and Cl₂ molecules.", "Our list of phases has no other structure of this formula, so none was compared.", "The gap of a halide in r²SCAN+rVV10 is typically 25 to 35% too narrow, by our tests."], "values": {"formation_energy_eV_per_atom": -2.043, "energy_above_hull_meV_per_atom": 42, "cohesive_energy_eV_per_atom": 3.27, "band_gap_eV": 3.45, "gap_is_direct": false, "least_direct_gap_eV": 3.67, "density_g_per_cm3": 3.69, "volume_Å3_per_atom": 30.26, "magnetic_order": "none", "formation_energy_with_spin_orbit_eV_per_atom": -2.039, "band_gap_with_spin_orbit_eV": 3.4, "least_direct_gap_with_spin_orbit_eV": 3.63, "dimensions_of_bonding": 3, "is_polar": false, "nearest_neighbours_Å": {"Hg–Cl": 2.64, "Sr–Cl": 2.84, "Rb–Cl": 3.26}, "neighbours": {"Rb": "8 Cl at 3.26 to 3.69 Å [1 more Cl at 4.21 Å]", "Sr": "6 Cl (2 at 2.84, 2 at 2.85 and 2 at 2.86 Å) [SrCl₆ octahedron]", "Hg": "6 Cl (2 at 2.64, 2 at 2.68 and 2 at 2.70 Å) [HgCl₆ octahedron]", "Cl1": "1 Hg at 2.64 Å, 1 Sr at 2.84 Å and 2 Rb at 3.27 and 3.29 Å", "Cl2": "1 Hg at 2.68 Å, 1 Sr at 2.86 Å and 3 Rb (1 at 3.26, 1 at 3.50 and 1 at 3.69 Å)", "Cl3": "1 Hg at 2.70 Å, 1 Sr at 2.85 Å and 3 Rb (1 at 3.27, 1 at 3.50 and 1 at 3.62 Å)"}, "lowest_mixture_of_other_formulas": [{"formula": "RbHgCl3", "space_group": "Pnma", "share_of_atoms": 0.417, "formation_energy_eV_per_atom": -1.474, "structure_is_by_analogy": true}, {"formula": "RbSr2Cl5", "space_group": "P2_1/c", "share_of_atoms": 0.4, "formation_energy_eV_per_atom": -2.795, "structure_is_from": "the Materials Project"}, {"formula": "Rb4HgCl6", "space_group": "R-3c", "share_of_atoms": 0.183, "formation_energy_eV_per_atom": -1.927, "structure_is_by_analogy": true}], "energy_above_that_mixture_meV_per_atom": 42}, "structure": {"cell": {"a": 7.348, "b": 7.744, "c": 12.865, "beta": 124.22}, "sites": [["Rb", "4e", 0.2753, 0.0719, 0.7515], ["Sr", "2a", 0, 0, 0], ["Hg", "2d", 0.5, 0, 0.5], ["Cl", "4e", 0.171, 0.0175, 0.2603], ["Cl", "4e", 0.2459, 0.6904, 0.0443], ["Cl", "4e", 0.3608, 0.2052, 0.046]], "relaxed_in": "r²SCAN+rVV10", "before_relaxation": {"source": "a calculated one from the Alexandria database", "space_group": "P2_1/c", "cell": {"a": 7.591, "b": 7.851, "c": 13.162, "beta": 124.73}, "sites": [["Rb", "4e", 0.2705, 0.0609, 0.7513], ["Sr", "2a", 0, 0, 0], ["Hg", "2d", 0.5, 0, 0.5], ["Cl", "4e", 0.1714, 0.0221, 0.2599], ["Cl", "4e", 0.2554, 0.6985, 0.0443], ["Cl", "4e", 0.3508, 0.2115, 0.0469]]}}, "notes_on_the_results": {"notes": ["Through its 6 Cl, Sr shares corners with 6 Hg. Through its 6 Cl, Hg shares corners with 6 Sr. That count leaves out Rb.", "No moments survive from a start with parallel spins.", "The band gap is indirect, from the zone-boundary point k = (0, 0.5, 0.5) to Γ. The least direct gap lies at Γ. Here k is in the reciprocal axes of the conventional cell."], "on_the_method": {"known_error": "On compounds with a large volume per atom in our tests, it missed measured formation enthalpies by 0.06 eV per atom and volumes by 1.7% on average. Its competing phases and elements may have used any of our builds. Put on one zero, their energies agreed within 0.13 meV per atom in nine of ten, but about one magnetic run in fifty ended in another state."}}, "run_times": {"relaxation_and_ground_state": ["The learned potential PET-MAD, first guess at the structure, which DFT may not use (20 atoms): 9 s on 4 vCPUs (Intel Xeon).", "r²SCAN+rVV10 single point, 2 runs (20 atoms): 7 s (18 k-points, spin-polarised) and 11 s (72 k-points) on 16 vCPUs (Intel Xeon).", "r²SCAN+rVV10 single point (20 atoms, 12 k-points): 14 s on 4 vCPUs (Intel Xeon).", "r²SCAN+rVV10 relaxation (20 atoms, 18 k-points, 5 steps): 6 s on 16 vCPUs (AMD EPYC).", "r²SCAN+rVV10 single point with band energies, 2 runs (20 atoms, 18 k-points): 13 s (bands at 54 k-points) and 25 s (bands at 45 k-points) on 16 vCPUs (Intel Xeon).", "r²SCAN+rVV10+SOC single point with band energies (20 atoms, 12 k-points, bands at 12 k-points): 10 s on 16 vCPUs (AMD EPYC).", "Together these used 21 vCPU-minutes."]}}